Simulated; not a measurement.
{"formula": "Ta2O5", "space_group": "Cm", "property": "refractive index and optical absorption", "method": {"name": "r²SCAN by independent particles, moved to HSE06's gap, without excitons, local fields, phonons or spin–orbit coupling", "program": "dft", "known_error": "In our tests on 54 crystals with direct gaps over 1.2 eV, it missed the refractive index measured below the gap by 3% on average, while Abbe numbers were about a quarter too high, and absorption near the edge was often only half the measured."}, "notes": ["The onsets share the error of HSE06's gap. In our tests on 35 oxides of early transition metals to which it gave over 4 eV, HSE06's gap was always wider than the measured one, mostly an edge of absorption, by 1.0 eV on average.", "Coordinates of k are in the reciprocal axes of the conventional cell.", "The remaining notes are on the crystal's structure and ground state.", "In a wide-gap oxide of Ti, V, Nb, Ta, Mo or W, the gap in r²SCAN is typically 0 to 15% below the measured edge of absorption, by our tests."], "caution": "The crystal's structure or ground state is in some doubt; see the notes after the results.", "structure": {"cell": {"a": 12.646, "b": 6.989, "c": 7.149, "beta": 121.84}, "sites": [["Ta", "2a", 0, 0, 0], ["Ta", "2a", 0.0483, 0, 0.5536], ["Ta", "2a", 0.4796, 0, 0.4523], ["Ta", "2a", 0.5438, 0, 0.0457], ["Ta", "4b", 0.2739, 0.2641, 0.0405], ["O", "2a", 0.0739, 0, 0.3191], ["O", "2a", 0.3158, 0, 0.161], ["O", "2a", 0.5091, 0, 0.7393], ["O", "2a", 0.5946, 0, 0.3662], ["O", "2a", 0.7285, 0, 0.1449], ["O", "2a", 0.8262, 0, 0.9457], ["O", "2a", 0.9562, 0, 0.7042], ["O", "4b", 0.1249, 0.208, 0.0603], ["O", "4b", 0.165, 0.1949, 0.737], ["O", "4b", 0.4238, 0.2005, 0.9943], ["O", "4b", 0.4255, 0.269, 0.3751]], "relaxed_in": "r²SCAN", "starting_structure": "a calculated one from the Materials Project"}, "values": {"refractive_index_at_long_wavelengths": 2.12, "electronic_permittivity": 4.5, "refractive_index_at_589_nm": 2.18, "refractive_index_at_589_nm_by_polarisation": {"nearly perpendicular to the bc plane": 2.11, "along b": 2.14, "at 6° from c": 2.27}, "birefringence_at_long_wavelengths": 0.143, "birefringence_at_589_nm": 0.16, "abbe_number": 29, "onset_of_direct_absorption_at_1_per_μm_eV": 4.82, "onset_above_band_gap_eV": 0.14, "onset_of_direct_absorption_at_10_per_μm_eV": 5.21, "direct_absorption_at_589_nm_per_μm": 0, "efficiency_of_an_ideal_solar_cell_0.5_μm_thick_by_direct_absorption_percent": 0.0}, "measured": ["Measured on Ta2O5 (phase not stated): electronic permittivity 4.84 (from refractive index squared).", "Measured on Ta2O5 (phase not stated): electronic permittivity 4.8.", "Measured on Ta2O5 (phase not stated): refractive index 2.28 (at 400 nm).", "Measured on Ta2O5 (phase not stated): refractive index 2.24 (single crystal, at 514.5 nm)."], "ground_state": {"method": "r²SCAN", "program": "dft", "energy_above_hull_meV_per_atom": 56, "magnetic_order": "none"}, "notes_on_the_results": {"notes": ["Every transition is moved up by 1.07 eV, which makes the least direct gap 4.76 eV, as in HSE06. The band gap in HSE06 is 4.67 eV, and without phonons nothing is absorbed between the two.", "The transition across r²SCAN's least direct gap, at a point near k = (0.02, 0.41, 0.49), is weak: its Kane energy 2|p|²/m is 0.04 eV, as a mean over polarisations. The first transition at that point whose mean Kane energy is 1 eV or more lies 1.05 eV higher.", "The polarisations' onsets lie close together: their spread, from where one reaches 1 per μm to where all do, is 0.08 eV.", "Up to 12 eV, the mean ε₂, smoothed, has a peak of 6.5 at 6.7 eV.", "The remaining notes are on the crystal's structure and ground state.", "The crystal lies 56 meV per atom above another structure of this formula, one built by analogy with a form of Nb₂O₅, in space group C2/c.", "Another structure of this formula, one from the Materials Project in space group C2/m, lies 42 meV per atom below the crystal."]}, "run_times": {"this_property": ["HSE06 single point with band energies (21 atoms, 3×3×3 k-mesh, bands at 9 k-points): 54 s on 16 vCPUs (AMD EPYC).", "r²SCAN single point with independent-particle optics, 2 runs (21 atoms, 72 k-points): 68 s (1 k-point for the optics, 66 empty bands) and 15 min (90 empty bands) on 4 vCPUs (AMD EPYC).", "Together these used 78 vCPU-minutes."]}}